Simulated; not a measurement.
{"formula": "CoSb3", "space_group": "Im-3", "property": "sound speeds, the Debye temperature, and rough estimates of the thermal conductivity", "method": {"name": "Christoffel's equation for sound, starting from the crystal as relaxed in AM05", "program": "VASP 6.6.1", "run_in": "AM05", "by_quantity": ["Debye temperature, longitudinal speed of sound, transverse speed of sound: AM05, from the elastic constants"], "in_general": "The elastic constants, from strained cells in the ground state's own method, give the speeds and the Debye temperature. Cahill's model gives the conductivity of a glass, and Slack's formula a rough one for the crystal, with no scattering calculated and the anharmonicity guessed from Poisson's ratio. In our test on 51 measured crystals, with r²SCAN's elastic constants, Slack's was typically off by a factor of 2.6, either way. The ground state's own program gives the stresses. Our own scripts fit the elastic constants to them, and apply the published formulas."}, "values": {"longitudinal_sound_speed_of_a_polycrystal_in_km/s": 4.82, "shear_sound_speed_of_a_polycrystal_in_km/s": 2.86, "Debye_mean_of_the_sound_speeds_in_km/s": 3.15, "highest_sound_speed_in_any_direction_in_km/s": 5.12, "lowest_sound_speed_in_any_direction_in_km/s": 2.63, "acoustic_impedance_of_a_polycrystal_in_MRayl": 37.6, "Debye_temperature_from_the_elastic_constants_in_K": 332, "least_lattice_thermal_conductivity_at_300_K_by_Cahill's_model_in_W/(m_K)": 0.68, "lattice_thermal_conductivity_at_300_K_by_Slack's_formula_in_W/(m_K)": 9.4}, "structure": {"cell": {"a": 8.975}, "sites": [["Co", "8c", 0.25, 0.25, 0.25], ["Sb", "24g", 0, 0.1599, 0.3333]], "relaxed_in": "AM05", "starting_structure": "a measured one from the Crystallography Open Database"}, "notes_on_the_results": {"notes": ["Sound, from the elastic constants by VASP's AM05: in a polycrystal 4.82 km/s lengthwise and 2.86 in shear, from a bulk modulus of 96.4 GPa, a shear modulus of 63.6 GPa and a density of 7.80 g/cm³. Its acoustic impedance is 37.6 MRayl.", "The three waves' speeds in km/s are 5.12, 2.63 and 2.63 along a. Over all directions they range from 2.63 to 5.12.", "Debye temperature: 332 K, from a mean speed of 3.15 km/s, which is over the single crystal's directions and weights the slowest waves most.", "Cahill's model gives 0.68 W/(m K) at 300 K for the conductivity that its lattice would have as a glass, which is roughly the least that it could have.", "Slack's formula gives 9.4 W/(m K) at 300 K, for 16 atoms in the primitive cell and a Grüneisen parameter of 1.41, which is only guessed from Poisson's ratio, 0.23. No scattering of phonons was calculated."]}, "run_times": {"this_calculation": ["The learned potential PET-OMat, finite-difference Hessian to precondition DFT's relaxation, 2 runs (16 atoms): 9 s each on 4 vCPUs (AMD EPYC).", "VASP, AM05 relaxation in a fixed cell for the elastic constants, 2 runs (16 atoms, 8×8×8 k-mesh): 59 min (3 steps) and 74 min (4 steps) on 32 vCPUs (AMD EPYC).", "Together these used 71 vCPU-hours."]}}